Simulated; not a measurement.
{"formula": "Ga27As26N", "space_group": "P1", "property": "point defect", "of": {"defect": "Pm on Ga's site", "site": ["Ga", "1a", 0.7044, 0.3786, 0.3759]}, "method": {"name": "r²SCAN supercell at one k-point, searched from several starting structures in PBEsol, corrected for its size, and set against HSE06's band edges, with the 4f electrons of Pm held in the core, as many as Pm³⁺ has", "program": "VASP 6.6.1, with our DFT code for the band edges and the permittivity, and pydefect 0.10.1 for the correction", "known_error": "This sort of defect wasn't checked systematically, but donors' levels deeper than 0.1 eV were 0.4 eV from measured ones on average, and anion vacancies' 0.6 eV; any level at which the 4f shell of Pm gains or loses an electron is missing, and so is any charge that needs one; formation energies were 0.5 eV off for Schottky and Frenkel pairs, nearly all in halides, and a like calculation of neutral oxygen vacancies was 0.8 eV off."}, "notes": ["Charges from +2 to −2 were calculated, in a supercell of 108 atoms whose images lie 13.8 Å apart. There, at one mean-value k-point, away from Γ, VASP relaxed 19 defect structures with PBEsol, and then, with r²SCAN, the best at each charge that the defect held. A relaxation stops, often at its first step in the second functional, once it is predicted to gain under 4 meV more in the first or 8 meV in the second, and that gain is counted. One that runs out of steps may have up to 50 meV left. The size correction (after Kumagai and Oba) uses a static permittivity of 14.1. Of three sites it is on the one that is lowest at a charge of 0, by 1.16 and 1.33 eV in PBEsol. Its other charges were started only there, and on another site its levels may differ. Of the 27 sites that Ga has, only three were calculated.", "The 4f electrons of Pm are held in the core, so any band edge, level or trapping that they would bring is left out.", "But for a few atoms, the crystal's cell is nearly 27 copies of a smaller one. The smaller cell's bands and phonon branches are folded into this one's zone, so a gap may be direct, or a state or mode lie at Γ, only by that folding.", "N₂ is taken as no richer than at 1000 K and 1 bar, and all else is at 0 K.", "An electron that might trap itself beside it wasn't sought. Only the nearest neighbours are listed, so longer bonds may be left out."], "caution": "Some of these results are doubtful; see the notes after them.", "values": {"host_band_gap_eV": 1.07, "stable_charges": [0], "transition_levels": [], "formation_energy_with_fermi_level_at_valence_band_top_eV": {"0": 1.31}, "formation_energy_with_fermi_level_in_mid_gap_eV": 1.31, "growth_for_these_energies": {"favours_the_defect": "most", "chemical_potentials_from_elements_at_0_K_eV": {"Pm": -2.7, "Ga": 0.0}, "in_equilibrium_with": ["the phases into which the crystal would decompose, in its place", "solid GaAs from the Materials Project", "solid PmAs (structure by analogy)"]}}, "structure": {"cell": {"a": 6.882, "b": 13.181, "c": 14.335, "alpha": 67.9, "beta": 85.42, "gamma": 85.01}, "sites": [["Ga", "1a", 0, 0, 0], ["Ga", "1a", 0.0177, 0.1609, 0.4059], ["Ga", "1a", 0.0405, 0.0774, 0.6989], ["Ga", "1a", 0.1148, 0.2237, 0.1156], ["Ga", "1a", 0.1475, 0.2975, 0.8168], ["Ga", "1a", 0.1812, 0.3713, 0.5194], ["Ga", "1a", 0.2198, 0.4449, 0.2231], ["Ga", "1a", 0.2599, 0.5225, 0.9256], ["Ga", "1a", 0.2938, 0.5942, 0.6295], ["Ga", "1a", 0.3386, 0.6636, 0.334], ["Ga", "1a", 0.3704, 0.7435, 0.0373], ["Ga", "1a", 0.4067, 0.8224, 0.7366], ["Ga", "1a", 0.4372, 0.8952, 0.4421], ["Ga", "1a", 0.482, 0.9686, 0.1477], ["Ga", "1a", 0.5194, 0.041, 0.8449], ["Ga", "1a", 0.573, 0.1292, 0.5289], ["Ga", "1a", 0.605, 0.1901, 0.2831], ["Ga", "1a", 0.6293, 0.2587, 0.9705], ["Ga", "1a", 0.6667, 0.3339, 0.6692], ["Ga", "1a", 0.7044, 0.3786, 0.3759], ["Ga", "1a", 0.7416, 0.4822, 0.0754], ["Ga", "1a", 0.7755, 0.5571, 0.7779], ["Ga", "1a", 0.8087, 0.6281, 0.4793], ["Ga", "1a", 0.8485, 0.6998, 0.1887], ["Ga", "1a", 0.8888, 0.7797, 0.8882], ["Ga", "1a", 0.9213, 0.8525, 0.5898], ["Ga", "1a", 0.9612, 0.9253, 0.2972], ["As", "1a", 0.0252, 0.804, 0.0298], ["As", "1a", 0.0615, 0.8817, 0.7291], ["As", "1a", 0.0897, 0.9627, 0.4333], ["As", "1a", 0.1371, 0.0294, 0.1391], ["As", "1a", 0.1745, 0.1032, 0.8408], ["As", "1a", 0.2103, 0.1797, 0.5378], ["As", "1a", 0.2466, 0.2488, 0.259], ["As", "1a", 0.2868, 0.3262, 0.9562], ["As", "1a", 0.3226, 0.3991, 0.6586], ["As", "1a", 0.368, 0.4664, 0.363], ["As", "1a", 0.3983, 0.5482, 0.066], ["As", "1a", 0.4342, 0.6257, 0.7666], ["As", "1a", 0.4671, 0.6983, 0.4716], ["As", "1a", 0.5096, 0.7718, 0.1768], ["As", "1a", 0.5456, 0.8452, 0.8783], ["As", "1a", 0.5833, 0.927, 0.577], ["As", "1a", 0.6216, 0.9983, 0.2883], ["As", "1a", 0.6572, 0.0671, 0.9875], ["As", "1a", 0.6947, 0.1435, 0.6832], ["As", "1a", 0.7669, 0.2855, 0.1136], ["As", "1a", 0.8032, 0.3612, 0.8104], ["As", "1a", 0.836, 0.4308, 0.5079], ["As", "1a", 0.8742, 0.5021, 0.2193], ["As", "1a", 0.9155, 0.5848, 0.917], ["As", "1a", 0.9494, 0.6567, 0.6188], ["As", "1a", 0.9932, 0.7295, 0.3248], ["N", "1a", 0.7264, 0.2146, 0.3984]], "relaxed_in": "r²SCAN", "starting_structure": "a calculated one from the Open Quantum Materials Database"}, "ground_state": {"method": "r²SCAN", "program": "our DFT code", "energy_above_hull_meV_per_atom": 28, "magnetic_order": "none"}, "notes_on_the_results": {"notes": ["Aligned by the mean electrostatic potential, HSE06's valence-band top lies 0.16 eV below r²SCAN's, and its conduction-band bottom 0.25 eV above r²SCAN's, whose gap is 0.65 eV with the supercell's settings. Unless it is said below, a deep level stays put while those edges move, so its depth changes by that edge's shift.", "The defect is neutral at every Fermi level, with no level in the gap.", "At a charge of 0, it has 1 N at 2.32 Å and 3 As at 2.83 Å, where Ga had 1 N at 2.06 Å and 3 As at 2.49 Å.", "These energies put the crystal 28 meV per atom above its competing phases of other formulas, which is within the functional's error, so it is taken as level with them, which narrows the chemical potentials' range or fixes them.", "With the Fermi level at the valence-band top, the formation energy is 8.63 eV at a charge of +2 and 8.68 eV at +1. By these runs those charges are never stable, and in a larger cell the defect may not keep them.", "The remaining notes are on the crystal's structure and ground state.", "At its size, the gap in r²SCAN is typically 20 to 40% too narrow, by our tests, and can be under half the real one."]}, "run_times": {"this_property": ["Our DFT code, r²SCAN single point (54 atoms, 12 k-points): 3.2 min on 4 vCPUs (Intel Xeon Platinum 8375C).", "Our DFT code, HSE06 single point (54 atoms, 4 k-points): 11 min on 32 vCPUs (AMD EPYC).", "Our DFT code, r²SCAN single point with band energies (54 atoms, 20 k-points, bands at 4 k-points): 61 s on 16 vCPUs (AMD EPYC).", "Our DFT code, r²SCAN DFPT Γ-point phonons, permittivity and Born charges with their ground state (54 atoms, 36 k-points, further k-points of its own for the field's response): 2.4 h on 16 vCPUs (AMD EPYC).", "pydefect, finite-size charge corrections, 15 runs: 2 to 3 s each on 4 vCPUs (Intel Xeon), summing to 31 s.", "Its runs, timed or not, include those on the perfect crystal, and any on an element, but not those behind its hull of competing phases."]}}